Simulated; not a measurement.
{"formula": "BaSr2GaO4F", "space_group": "I4/mcm", "property": "point defect", "of": {"defect": "V on Ga's site"}, "method": {"name": "HSE06 supercell at one k-point, with the atoms held where r²SCAN left them after a search in PBEsol, and corrected for its size", "program": "VASP 6.6.1, with our DFT code for the band gap and the permittivities, and pydefect 0.10.1 for the correction", "known_error": "Twelve levels of V to Ni in five semiconductors, none an oxide or halide, lay 0.2 eV too near the valence band on average and up to 0.75."}, "notes": ["Charges from +2 to −4 were calculated, in a supercell of 72 atoms whose images lie 9.8 Å apart. There, at one mean-value k-point, away from Γ, VASP relaxed 37 defect structures with PBEsol, and then, with r²SCAN, the best at each charge that the defect held. A relaxation stops, often at its first step in the second functional, once it is predicted to gain under 4 meV more in the first or 8 meV in the second, and that gain is counted. One that runs out of steps may have up to 50 meV left. The size correction (after Kumagai and Oba) uses a static permittivity of 13.5 to 14.7 by axis.", "Where V has a partly filled d or f shell, its levels are less sure, since its structures and spins come from semilocal functionals, and a hybrid too can misplace such a shell.", "Only the nearest neighbours are listed, so longer bonds may be left out.", "The remaining notes are on the crystal's structure and ground state.", "The gap in r²SCAN is typically 20 to 30% too narrow, by our tests."], "caution": "Some of these results are doubtful; see the notes after them.", "values": {"host_band_gap_eV": 5.73, "stable_charges": [2, 1, 0, -1], "transition_levels": [{"charges": "+2/+1", "above_valence_band_eV": 2.38, "below_conduction_band_eV": 3.35}, {"charges": "+1/0", "above_valence_band_eV": 3.51, "below_conduction_band_eV": 2.22}, {"charges": "0/-1", "above_valence_band_eV": 4.96, "below_conduction_band_eV": 0.78}]}, "structure": {"cell": {"a": 6.904, "c": 11.427}, "sites": [["Ba", "4a", 0, 0, 0.25], ["Sr", "8h", 0.1676, 0.6676, 0], ["Ga", "4b", 0, 0.5, 0.25], ["O", "16l", 0.1432, 0.6432, 0.3577], ["F", "4c", 0, 0, 0]], "relaxed_in": "r²SCAN", "starting_structure": "a calculated one from the Materials Cloud three-dimensional crystals database, as copied in the data set Massive Atomic Diversity"}, "ground_state": {"method": "r²SCAN", "program": "our DFT code", "energy_above_hull_meV_per_atom": 0, "magnetic_order": "none"}, "notes_on_the_results": {"notes": ["VASP then ran HSE06 on seven of the defect's structures and on the perfect cell, with the atoms held. Those are the states that were stable in r²SCAN or might become so, with any other spin that lay lowest in PBEsol but that neither of the two could hold, and the hybrid hasn't tested any other charge. The valence-band top is the perfect cell's highest level, moved by r²SCAN's step from its k-point to the true top, and the gap of 5.7 eV is HSE06's by our DFT code.", "As the Fermi level rises through the gap, the defect's charge goes from +2 to +1, then 0, then −1. (+2/+1) lies 2.38 eV above the valence-band top and 3.35 eV below the conduction-band bottom. (+1/0) lies 3.51 eV above the valence-band top and 2.22 eV below the conduction-band bottom. (0/−1) lies 4.96 eV above the valence-band top and 0.78 eV below the conduction-band bottom.", "Counting from the valence-band top, the study from r²SCAN's energies, in the same gap, has (+2/+1) at 2.76 eV; (+1/0) at 3.75 eV; (0/−1) at 5.03 eV.", "At a charge of +2, it has 4 O at 1.73 Å, where Ga had 4 O at 1.86 Å. At a charge of +1, with one unpaired electron and 97% of the atoms' spin on one V, it has 4 O at 1.81 Å, where Ga had 4 O at 1.86 Å. At a charge of 0, with two unpaired electrons and 96% of the atoms' spin on one V, it has 4 O at 1.87 to 1.92 Å, where Ga had 4 O at 1.86 Å. At a charge of −1, with three unpaired electrons and 94% of the atoms' spin on one V, it has 4 O at 1.96 Å, where Ga had 4 O at 1.86 Å.", "In HSE06 some of the charge is in a band at a charge of −3 and −4, so those are left out.", "HSE06 often makes so wide a gap too narrow, by a few tenths of an eV or, in the widest, by over 2 eV, so levels may lie further from one edge or both than is given, and one just inside the true gap may be missed."]}, "run_times": {"this_property": ["Our DFT code, r²SCAN single point (18 atoms, 32 k-points): 5 s on 4 vCPUs (Intel Xeon 6975P-C).", "Our DFT code, HSE06 single point with band energies (18 atoms, 3×3×3 k-mesh, bands at 1 k-point): 40 s on 16 vCPUs (AMD EPYC).", "Our DFT code, r²SCAN single point with band energies (18 atoms, 75 k-points, bands at 4 k-points): 12 s on 4 vCPUs (AMD EPYC).", "Our DFT code, r²SCAN DFPT Γ-point phonons, permittivity and Born charges with their ground state (18 atoms, 32 k-points, further k-points of its own for the field's response): 28 s on 16 vCPUs (AMD EPYC).", "pydefect, finite-size charge corrections, 45 runs: 2 to 3 s each on 4 vCPUs, summing to 1.7 min.", "Its runs, timed or not, include those on the perfect crystal, and the semilocal search for the defect's structures."]}}